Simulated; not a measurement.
{"formula": "NbVCP", "space_group": "P-6m2", "property": "electric field gradients and quadrupole couplings", "method": {"name": "r²SCAN", "program": "dft", "known_error": "In our tests on 74 crystals, 83 quadrupole couplings of various elements lay typically 10% from the measured ones, and within 25% four times in five, though small ones can be far off."}, "notes": ["The gradients are for atoms at rest. Vzz is the tensor's principal value of largest size. A coupling is the size of eQVzz/h, for the isotope's tabulated quadrupole moment Q (Stone, IAEA, INDC(NDS)-0833, 2021). A site's number counts its element's sites in the structure's order."], "caution": "Some of these results are doubtful; see the notes after them.", "structure": {"cell": {"a": 3.196, "c": 11.17}, "sites": [["Nb", "2g", 0, 0, 0.3419], ["V", "2h", "1/3", "2/3", 0.1437], ["C", "2i", "2/3", "1/3", 0.233], ["P", "1a", 0, 0, 0], ["P", "1d", "1/3", "2/3", 0.5]], "relaxed_in": "r²SCAN", "starting_structure": "a calculated one from the Open Quantum Materials Database"}, "values": {"sites": {"Nb": {"Vzz_1e21_V_per_m2": 1.58, "asymmetry": 0.0, "Vzz_axis": "along c", "isotope": "93Nb", "quadrupole_coupling_size_MHz": 12.3, "highest_NQR_line_MHz": 2.04}, "V": {"Vzz_1e21_V_per_m2": 0.08, "asymmetry": 0.0, "isotope": "51V", "quadrupole_coupling_size_MHz": 0.1, "highest_NQR_line_MHz": 0.022}, "C": {"Vzz_1e21_V_per_m2": 0.46, "asymmetry": 0.0}, "P1": {"Vzz_1e21_V_per_m2": -2.83, "asymmetry": 0.0}, "P2": {"Vzz_1e21_V_per_m2": -1.51, "asymmetry": 0.0}}}, "ground_state": {"method": "r²SCAN", "program": "dft", "energy_above_hull_meV_per_atom": 51, "magnetic_order": "none"}, "notes_on_the_results": {"notes": ["By Löwdin's projections, Nb's d orbitals hold 4.22 electrons, and dxy + dx²−y² − (dxz + dyz)/2 − dz² is +0.07, with z along the axis of Vzz. These counts move charge from anions to cations, so they compare only between sites with like neighbours, and to about 0.03 electron. A positive imbalance makes Vzz more positive, but uneven p orbitals, which aren't counted, often outweigh it.", "At V, C, P1 and P2, a coarser mesh of k-points may change the gradient by up to a quarter, or by 0.04 × 10²¹ V/m² where it is small."]}, "run_times": {"this_property": ["r²SCAN single point with electric field gradients (8 atoms, 5,408 k-points): 30 s on 16 vCPUs (Intel Xeon).", "r²SCAN single point with electric field gradients (8 atoms, 2,400 k-points): 39 s on 4 vCPUs (Intel Xeon).", "r²SCAN single point (8 atoms, 1,280 k-points): 28 s on 4 vCPUs (Intel Xeon).", "Together these used 12 vCPU-minutes."]}}